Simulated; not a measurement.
{"formula": "PtAs2", "space_group": "Pa-3", "property": "the elastic constants, and the bulk, shear and Young's moduli", "method": {"name": "small strains, starting from the crystal as relaxed in vdW-DF-cx", "program": "VASP 6.6.1", "run_in": "vdW-DF-cx", "as_run": ["VASP strained the relaxed crystal, in vdW-DF-cx."], "in_general": "The cell is strained slightly along each independent direction, its atoms are relaxed, and the elastic constants are read from the stresses, in the ground state's own method and magnetic order. The moduli are Hill's means for a dense polycrystal at 0 K. They say how a perfect crystal gives at first, and nothing of when it yields or breaks. Our DFT code, VASP or ABINIT gives the forces and stresses, and our own scripts fit the constants to them. Outside our DFT code they also relax the atoms, and they correct VASP's stress for its cutoff."}, "notes": ["VASP strained the relaxed crystal, in vdW-DF-cx."], "structure": {"cell": {"a": 5.995}, "sites": [["Pt", "4a", 0, 0, 0], ["As", "8c", 0.3832, 0.3832, 0.3832]], "relaxed_in": "vdW-DF-cx", "starting_structure": "a measured one from the Crystallography Open Database"}, "values": {"bulk_modulus_in_GPa": 151, "shear_modulus_in_GPa": 90, "Young's_modulus_in_GPa": 226}, "notes_on_the_results": {"notes": ["Elastic constants in GPa (atoms relaxed under strains of about 1%): C₁₁ = 318, C₁₂ = 67.9, C₄₄ = 72.6.", "A polycrystal, by Hill's mean: bulk modulus 151 GPa, shear modulus 90.4 GPa, Young's modulus 226 GPa, Poisson's ratio 0.25."]}, "run_times": {"this_calculation": ["The learned potential PET-OMat, finite-difference Hessian to precondition DFT's relaxation, 2 runs (12 atoms): 11 to 12 s each on 4 vCPUs (AMD EPYC).", "VASP, vdW-DF-cx relaxation in a fixed cell for the elastic constants, 2 runs (12 atoms, 10×10×10 k-mesh, 3 steps): 24 to 30 min each on 16 vCPUs (AMD EPYC).", "Together these used 14 vCPU-hours."]}}